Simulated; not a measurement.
{"formula": "BaZrSiO5", "space_group": "C2/c", "property": "spin–orbit splittings at the band edges", "method": {"name": "r²SCAN with spin–orbit coupling", "program": "dft", "known_error": "In our tests on 11 semiconductors with no atom heavier than tellurium, r²SCAN's split-off energies were typically 5% under the measured ones (in Carrier and Wei, arXiv:cond-mat/0403409), while its gaps are usually too narrow, and its spin splittings have had only one test against measurement (Sakano et al., arXiv:1205.3005)."}, "notes": ["The bands, and so the gap, were made self-consistent with spin–orbit coupling, with no atom moved.", "The crystal has an inversion, which with time reversal keeps every level twofold, so no band's spins are split.", "Coordinates of k are in the reciprocal axes of the conventional cell.", "The remaining notes are on the crystal's structure and ground state.", "The gap in r²SCAN is typically 20 to 30% too narrow, by our tests."], "values": {"r²SCAN_gap_without_the_coupling_eV": 4.55, "r²SCAN_gap_with_the_coupling_eV": 4.54, "valence_top_at": "near k = (0.45, 0.02, −0.11)", "conduction_bottom_at": "Γ", "valence_spin_splitting_meV": 0, "valence_spin_splitting_coefficient_α_eV_Å": 0, "conduction_spin_splitting_meV": 0, "conduction_spin_splitting_coefficient_α_eV_Å": 0}, "structure": {"cell": {"a": 7.049, "b": 9.432, "c": 7.565, "beta": 113.78}, "sites": [["Ba", "4e", 0, 0.335, 0.25], ["Zr", "4a", 0, 0, 0], ["Si", "4e", 0, 0.6879, 0.25], ["O", "4e", 0, 0.0684, 0.25], ["O", "8f", 0.0854, 0.2103, 0.6199], ["O", "8f", 0.1847, 0.4172, 0.8939]], "relaxed_in": "r²SCAN", "starting_structure": "a calculated one from the Alexandria database"}, "ground_state": {"method": "r²SCAN", "program": "dft", "energy_above_hull_meV_per_atom": 45, "magnetic_order": "none"}, "notes_on_the_results": {"notes": ["Without the coupling, neither edge is a threefold level that lies clear of the other bands, so no split-off energy is given."]}, "run_times": {"this_property": ["r²SCAN+SOC single point with band energies (16 atoms, 45 k-points, with a search for the band edges over many further k-points): 16 s on 16 vCPUs (AMD EPYC)."]}}